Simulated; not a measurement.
{"formula": "K2Cu2ThTe4", "space_group": "C2/m", "property": "relaxed structure and formation energy", "method": {"name": "r²SCAN+rVV10", "program": "our DFT code"}, "notes": ["A learned potential took the relaxation's first steps, and DFT finished it. No distortion of lower symmetry was looked for, except any that an order of spins or orbitals brings, so the crystal may be unstable against one.", "The values with spin–orbit coupling rest on a further run, with no atom moved. All the others leave it out. In our tests on ThN and ThTe, the coupling raised the formation energy by 0.01 eV per atom in our DFT code, but by 0.06 and 0.03 in VASP.", "The hull is built from a list of measured and predicted phases of these elements, in the same method. Most of those were relaxed by a learned potential and then loosely by DFT, which in a few left the potential's cell as it was.", "In our tests the cohesive energies of 22 transition metals missed by 0.4 eV per atom on average, and a compound carries its elements' errors in proportion.", "In our tests the cohesive energies of Th to Cm missed by up to 1 eV per atom.", "A label such as Te1 counts that element's sites, in the structure's order.", "The formation energy is relative to bcc K, fcc Cu, fcc Th and trigonal Te.", "Our list of phases has no other structure of this formula, so none was compared.", "Thorium has no stable isotope, so this crystal is radioactive.", "r²SCAN+rVV10 puts Cu's and Ag's filled d levels too high, so such a compound's gap is typically 0.6 to 1.1 eV too narrow, and can close."], "caution": "Some of these results are doubtful; see the notes after them.", "structure": {"cell": {"a": 15.926, "b": 4.374, "c": 8.368, "beta": 109.77}, "sites": [["K", "4i", 0.137, 0, 0.5614], ["Cu", "4i", 0.3204, 0, 0.0073], ["Th", "2a", 0, 0, 0], ["Te", "4i", 0.2055, 0, 0.1835], ["Te", "4i", 0.4778, 0, 0.249]], "relaxed_in": "r²SCAN+rVV10", "before_relaxation": {"source": "a calculated one from the Alexandria database", "space_group": "C2/m", "cell": {"a": 16.082, "b": 4.434, "c": 8.474, "beta": 109.27}, "sites": [["K", "4i", 0.1384, 0, 0.567], ["Cu", "4i", 0.3247, 0, 0.009], ["Th", "2a", 0, 0, 0], ["Te", "4i", 0.2039, 0, 0.1782], ["Te", "4i", 0.4802, 0, 0.2479]]}}, "values": {"formation_energy_eV_per_atom": -1.003, "energy_above_hull_meV_per_atom": 7, "cohesive_energy_eV_per_atom": 3.94, "band_gap_eV": 0.57, "gap_is_direct": true, "least_direct_gap_eV": 0.57, "density_g_per_cm3": 5.74, "volume_Å3_per_atom": 30.48, "magnetic_order": "none", "formation_energy_with_spin_orbit_eV_per_atom": -0.997, "band_gap_with_spin_orbit_eV": 0.52, "least_direct_gap_with_spin_orbit_eV": 0.52, "dimensions_of_bonding": 3, "is_polar": false, "nearest_neighbours_Å": {"Cu–Te": 2.64, "Th–Te": 3.11, "K–Te": 3.47}, "neighbours": {"K": "7 Te (2 at 3.47, 2 at 3.55 and 3 at 3.68 Å)", "Cu": "4 Te (1 at 2.64, 2 at 2.66 and 1 at 2.71 Å), 2 Cu at 3.10 Å and 2 Th at 3.62 Å [CuTe₄ tetrahedron, angles 103 to 112°]", "Th": "6 Te (2 at 3.11 and 4 at 3.12 Å) and 4 Cu at 3.62 Å [ThTe₆ octahedron]", "Te1": "3 Cu (2 at 2.66 and 1 at 2.71 Å), 1 Th at 3.11 Å and 3 K (2 at 3.47 and 1 at 3.68 Å)", "Te2": "1 Cu at 2.64 Å, 2 Th at 3.12 Å and 4 K (2 at 3.55 and 2 at 3.68 Å)"}, "shortest_distances_of_other_pairs_Å": {"K–Cu": 3.88}, "lowest_mixture_of_other_formulas": [{"formula": "K2ThTe3", "space_group": "C2/m", "share_of_atoms": 0.333, "formation_energy_eV_per_atom": -1.471, "structure_is_by_analogy": true}, {"formula": "KCuThTe3", "space_group": "Cmcm", "share_of_atoms": 0.333, "formation_energy_eV_per_atom": -1.15, "structure_is_from": "OQMD"}, {"formula": "KCu2Te2", "space_group": "I4/mmm", "share_of_atoms": 0.278, "formation_energy_eV_per_atom": -0.491, "structure_is_by_analogy": true}, {"formula": "Cu", "share_of_atoms": 0.056}], "energy_above_that_mixture_meV_per_atom": 7}, "notes_on_the_results": {"notes": ["With a gap as narrow as this crystal's, r²SCAN+rVV10 can put the wrong valley lowest, as it does in Ge.", "Through its 4 Te, Cu shares edges with 2 Cu and 2 Th, and corners with 2 Cu (Cu–Te–Cu 111°) and 1 Th. Through its 6 Te, Th shares edges with 4 Cu and 2 Th, and corners with 2 Cu. That count leaves out K.", "No moments survive from a start with parallel spins.", "The band gap is direct, at Γ.", "Spin–orbit coupling changes the gap by at most a third, and on average narrows the direct gaps by under a third of the least one, so the bands are taken not to be inverted by it."], "on_the_method": {"known_error": "On compounds with a large volume per atom in our tests, it missed measured formation enthalpies by 0.06 eV per atom and volumes by 1.7% on average. Its competing phases and elements may have used any of our builds. Put on one zero, their energies agreed within 0.13 meV per atom in nine of ten, but about one magnetic run in fifty ended in another state."}}, "run_times": {"relaxation_and_ground_state": ["The learned potential PET-MAD, first guess at the structure, which DFT may not use (9 atoms): 10 s on 4 vCPUs (Intel Xeon).", "Our DFT code, r²SCAN+rVV10 single point, 3 runs (9 atoms): from 16 s (48 k-points) to 23 s (144 k-points) on 4 vCPUs (Intel Xeon), summing to 61 s.", "Our DFT code, r²SCAN+rVV10 single point (9 atoms, 192 k-points): 10 s on 16 vCPUs (Intel Xeon).", "Our DFT code, r²SCAN+rVV10 relaxation (9 atoms, 80 k-points, 5 steps): 13 s on 16 vCPUs (Intel Xeon).", "Our DFT code, r²SCAN+rVV10 single point with band energies (9 atoms, 96 k-points, bands at 141 k-points): 17 s on 16 vCPUs (AMD EPYC).", "Our DFT code, r²SCAN+rVV10 single point with band energies (9 atoms, 96 k-points, bands at 5 k-points): 20 s on 4 vCPUs (Intel Xeon).", "Our DFT code, r²SCAN+rVV10+SOC single point with band energies, 2 runs (9 atoms, 48 k-points): 20 s (bands at 12 k-points) and 29 s (with a search for the band edges over many further k-points) on 16 vCPUs (Intel Xeon).", "Together these used 30 vCPU-minutes."]}}